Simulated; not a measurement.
{"fragment": "SiH3Cl", "formula": "SiH3Cl", "covered_by": "CH3*, 12 in the cell, or 7.9 a nm²", "face": "TaSi₂(10-12)", "about": "Part of a network of reactions for the thermal atomic layer deposition of TaSi2 on itself. The slab was cut from the crystal at rev-vdW-DF2's lattice (a = 4.800, c = 6.586 Å), and is 7.6 Å thick, with its lowest 52% of atoms held and Si outermost. In rev-vdW-DF2 it had the lowest surface energy of 24 endings of 6 low-index faces that aren't polar, each in its smallest cell, at chemical potentials midway between those of the film's equilibria with its two neighbouring solids. In rev-vdW-DF2's tests of this slab with Cl, CO and an adatom, a finer k-mesh than the energies' moved an energy of adsorption by up to 0.009 eV (0.6%), a wider cell (where the site was the same) by 0.01 eV (0.7%), and more held layers by 0.06 eV (3.8%), where the percentages are of those energies' mean size.", "method": "Plane-wave PAW DFT in our DFT code. rev-vdW-DF2 made the structures and vibrations, from starts that learned potentials proposed, and r²SCAN+rVV10, optB88-vdW and RPBE are single points on those structures. optB88-vdW is close kin to rev-vdW-DF2, so their agreement shows little. RPBE has no dispersion, so it binds large fragments too weakly, to the slab and to each other. A star marks what is adsorbed. Energies are electronic, with no zero-point energy unless they say so. PET-MAD ran with D3 dispersion. The slab is Ta27Si60, with its lowest 45 atoms held, in a cell of 1.53 nm² by 27.5 Å, with a dipole correction. Its k-mesh is 2×2 shifted for structures and 3×3 shifted for energies, which are extrapolated from a Gaussian smearing of 0.2 eV. Each energy had a search for lower electronic states. rev-vdW-DF2's also tested for a magnet, and the other methods have spin only where it found one. In a bond or a structure the slab's atoms are marked (s) and the layer's (l), and z is from the slab's highest atom under the layer alone. Atoms count as bonded within 1.22 times the sum of their covalent radii plus 0.1 Å, and hollows of different stacking aren't told apart. Wavenumbers are with the slab held still, so by the reduced mass the stretch of a bond to one of its atoms is too low, by up to about half where that atom is much the lighter. The layer is held still too, so the stretch of a heavy atom's bond to one of its light atoms can be several times too low. The layer's copies are spectators, and whatever the equation names is added to them. Every structure has that same count, which stay whole on the slab but are arranged anew, and its energy is taken against the layer alone, as its own search arranged it, which needn't be the lowest way. What is added can squeeze the spectators into the rest of a small cell, which can cost more than on a wide face at this coverage. Only a metal atom that is added, bare or in a complex, may bond to spectators, and not if one of its ligands is their like. Any other bond to one counts as another species, and so as another step. Whether such a layer would form, or last at a process's temperature, isn't tested here.", "the_layer_alone_in_rev-vdW-DF2": {"copies_by_their_bonds": {"C to 1 Si": 7, "C to 1 Si and 1 Ta; H to 1 Ta": 3, "C to 1 Ta": 2}, "it_rebuilds_the_face": "It moves atoms of the slab by up to about 1.1 Å."}, "known_errors": ["Against 9 binding energies of H, O and small molecules on Ru, Rh and Ir, derived from measurements, the mean absolute error was 0.33 eV (29% of the mean size) in rev-vdW-DF2, 0.49 (43%) in r²SCAN+rVV10, 0.33 (29%) in optB88-vdW and 0.29 (25%) in RPBE. In rev-vdW-DF2, all of them were too strong. RPBE's error is mostly that of NH₃ and two alkanes, which it binds too weakly or not at all. In rev-vdW-DF2, 7 differences between them of over 0.2 eV (0.61 on average) were 25% off, and 100% had the right sign. So rev-vdW-DF2 missed our pass mark (0.2 eV and 25%, with differences under 50% off and 85% right in sign). Trends between faces are barely tested. No measured case had a halogen, a precursor or a large ligand, or was on Mo or a compound.", "That check is of clean faces. Among spectators only two values were checked, water's binding among O on Ru and CO's barrier to burning among O on Rh (with 0.44 of a layer, against the measured 0.5), and the mean absolute error was 0.18 eV (20% of the mean size) in rev-vdW-DF2, 0.33 (37%) in r²SCAN+rVV10, 0.18 (21%) in optB88-vdW and 0.27 (30%) in RPBE. These are too few for a pass.", "A lower arrangement may exist. A fragment that is no step's reactant has seldom had such a start.", "Of 161 random states and tops on covered faces, a search twice as long from another seed found one lower by over 0.1 eV for 29 (18%), by 1.12 eV at most, and only a higher one for 25. It found one for 1 of the 2 that had none.", "In 14 random cases with no spin in the narrower cells, VASP's r²SCAN+rVV10 gave the saddles' heights over their two ends within 0.008 eV of this program's on average (1.0% of their mean size), and 0.04 eV at worst."], "search": "The learned potential PET-MAD relaxed 112 starts, and then 64 changes to the lowest. The starts brought the free molecule down onto the layer or into a hole in it, or took its poses from the clean face, so a lower form may lie behind a barrier. Some were set aside, as one of the slab's atoms left its site (12 starts); it broke up (12 starts); a spectator rose out of contact with the slab (1 start). Another learned potential relaxed the lowest again. DFT relaxed 6 of the proposed structures. The given state is from one that was taken from the path of a step.", "reaction": "SiH3Cl(g) → SiH3Cl*", "its_energy_eV": {"covered": {"rev-vdW-DF2": -0.39, "r²SCAN+rVV10": -0.5, "optB88-vdW": -0.24, "RPBE": 0.89, "range": "1.39 eV, 275% of their mean size (0.26 eV without RPBE)", "signs": "differ, but only by RPBE's"}, "clean": {"rev-vdW-DF2": -0.96, "r²SCAN+rVV10": -1.03, "optB88-vdW": -0.81, "RPBE": -0.19}}, "rise_from_the_clean_face_eV": {"rev-vdW-DF2": 0.57, "r²SCAN+rVV10": 0.54, "optB88-vdW": 0.57, "RPBE": 1.08, "range": "0.54 eV, 78% of their mean size (0.03 eV without RPBE)", "signs": "agree"}, "in_rev-vdW-DF2": {"bonded": "Si to 1 Si and 2 Ta; H to 1 Ta (×2)", "bonded_on_the_clean_face": "Si to 1 Si and 2 Ta; H to 1 Ta (×2)", "bonds_to_the_slab_Å": {"Si1–Ta(s)": [2.54, 2.7], "Si1–Si(s)": [2.74], "H2–Ta(s)": [1.9], "H3–Ta(s)": [1.84]}, "own_bonds_Å": {"Si1–H2": 1.67, "Si1–H3": 1.81, "Si1–H4": 1.48, "Si1–Cl5": 2.14}, "bader_charge_e": -0.69, "bader_charges_e": {"Si1": 1.74, "H2": -0.59, "H3": -0.45, "H4": -0.65, "Cl5": -0.74}, "work_function_eV": {"the_layer_alone": 3.86, "with_it": 4.09}, "wavenumbers_cm-1": "77 99 161 232 293 439 524 539 741 776 828 1308 1482 1661 2234", "to_the_nearest_spectators_Å": ["H4–H(l) 1.76", "H4–H(l) 1.96", "H3–H(l) 2.34"], "structure_Å": "Si1 0.00 0.00 0.80; H2 -0.40 1.59 0.49; H3 1.25 -1.30 0.80; H4 -1.28 -0.55 1.28; Cl5 0.72 0.52 2.75; Ta(s) -0.18 1.55 -1.40; Ta(s) 1.19 -1.28 -1.04; Si(s) 2.24 1.04 -0.38; H(l) -2.72 -1.54 1.51; H(l) -2.83 0.38 2.04; H(l) 2.41 -2.68 2.31"}, "doubts": ["Some of these results are doubtful; see the notes after them."], "notes_on_the_results": {"doubts": ["SiH3Cl*, with the layer, moves an atom of the slab by about 1.26 Å, so it doesn't simply lie on the face as that was cut.", "In rev-vdW-DF2 2 of 6 starts of SiH3Cl* didn't stay as they were. The lowest of those moved an atom of the surface by 1.8 Å, 0.17 eV below the given state, which may be short-lived.", "On PET-MAD 16 of 112 starts of SiH3Cl* broke up, so it may split where it reaches the slab, as most of those starts put it in a ready hole in the layer. Its state is only the lowest that stayed whole.", "On PET-MAD 7 of 40 starts of SiH3Cl* on the clean face broke up, so it may split as it lands. Its state is only the lowest that stayed whole."]}, "run_times": ["a search for a fragment's layers with the learned potential PET-MAD (167 atoms): 6,184 s on 16 vCPUs (AMD EPYC).", "anneals by molecular dynamics, and relaxations with a learned potential, and not DFT (135 atoms): 141 s on one shared H100.", "relaxations with a learned potential, and not DFT, 2 runs (135 to 140 atoms): 1 to 2 s each on one shared H100.", "rev-vdW-DF2 relaxation of a slab in our DFT code, 11 runs (135 to 140 atoms): 178 to 996 s each on 16 vCPUs (AMD EPYC, Intel Xeon).", "rev-vdW-DF2 single point on a slab in our DFT code, with a search for lower electronic states, 5 runs (135 to 140 atoms): 101 to 1,474 s each on 16 vCPUs (AMD EPYC, Intel Xeon).", "a search for a fragment's poses with the learned potential PET-MAD (92 atoms): 499 s on 16 vCPUs (AMD EPYC).", "a search for a fragment's poses among spectators with the learned potential PET-MAD (140 atoms): 3,125 s on 16 vCPUs (Intel Xeon).", "r²SCAN+rVV10 single point on a slab in our DFT code, with a search for lower electronic states, 3 runs (135 to 140 atoms): 793 to 1,079 s each on 16 vCPUs (Intel Xeon).", "optB88-vdW single point on a slab in our DFT code, with a search for lower electronic states, 3 runs (135 to 140 atoms): 95 to 332 s each on 16 vCPUs (AMD EPYC, Intel Xeon).", "RPBE single point on a slab in our DFT code, with a search for lower electronic states, 3 runs (135 to 140 atoms): 111 to 259 s each on 16 vCPUs (Intel Xeon).", "rev-vdW-DF2 force constants of an adsorbate by finite differences in our DFT code (140 atoms): 2,492 s on 16 vCPUs (Intel Xeon).", "rev-vdW-DF2 relaxation with a molecule's height held in our DFT code, with the learned potential PET-MAD choosing the steps (140 atoms): 776 s on 16 vCPUs (Intel Xeon)."]}